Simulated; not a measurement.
{"formula": "HgNiOsO6", "space_group": "P312", "property": "relaxed structure and formation energy", "method": {"name": "r²SCAN+U (U = 2.4 eV on Ni)", "program": "dft", "known_error": "On oxides and halides with a U in our tests, it missed measured formation enthalpies by 0.03 eV per atom and volumes by 1% on average. Its competing phases and elements may have used any of our builds. Put on one zero, their energies agreed within 0.13 meV per atom in nine of ten, but about one magnetic run in fifty ended in another state."}, "notes": ["A learned potential took the relaxation's first steps, and DFT finished it. No distortion of lower symmetry was looked for, except any that an order of spins or orbitals brings, so the crystal may be unstable against one.", "The values with spin–orbit coupling rest on a further run, with no atom moved and the spins started along c. All the others leave it out.", "The hull is built from a list of measured and predicted phases of these elements, in the same method. Most of those were relaxed by a learned potential and then loosely by DFT, which in a few left the potential's cell as it was.", "The energies of the metals with a U, and of O₂, F₂ and Cl₂, each have a shift that is fitted to measured formation enthalpies.", "Our list of phases has no other structure of this formula, so none was compared.", "Its gap is called direct or indirect in the zone of the magnetic cell, which is twice as large as the crystal's primitive cell and folds its bands.", "In our tests on oxides of divalent Mn or Ni, the gap in r²SCAN with a U was mostly too narrow, by up to 1.8 eV.", "With spin–orbit coupling a gap in r²SCAN+U is usually too narrow, so it needn't be nearer the real one than the gap without.", "r²SCAN+U can choose the wrong magnetic order, or give one to a crystal that really has none."], "caution": "Some of these results are doubtful; see the notes after them.", "structure": {"cell": {"a": 5.164, "c": 4.715}, "sites": [["Hg", "1a", 0, 0, 0], ["Ni", "1d", "1/3", "2/3", 0.5], ["Os", "1f", "2/3", "1/3", 0.5], ["O", "6l", 0.3854, 0.0217, 0.721]], "relaxed_in": "r²SCAN+U (U = 2.4 eV on Ni)", "before_relaxation": {"source": "a calculated one from the Alexandria database", "space_group": "P312", "cell": {"a": 5.238, "c": 4.807}, "sites": [["Hg", "1a", 0, 0, 0], ["Ni", "1d", "1/3", "2/3", 0.5], ["Os", "1f", "2/3", "1/3", 0.5], ["O", "6l", 0.3851, 0.0226, 0.7197]]}}, "values": {"formation_energy_eV_per_atom": -0.901, "energy_above_hull_meV_per_atom": 113, "band_gap_eV": 0.19, "gap_is_direct": false, "least_direct_gap_eV": 0.56, "density_g_per_cm3": 8.32, "volume_Å3_per_atom": 12.1, "magnetic_order": "antiferromagnetic", "kind_of_order_is_decided_in_this_method": true, "net_moment_μB_per_formula_unit": 0.0, "formation_energy_with_spin_orbit_eV_per_atom": -0.897, "band_gap_with_spin_orbit_eV": 0.0, "dimensions_of_bonding": 3, "is_polar": false, "nearest_neighbours_Å": {"Os–O": 1.86, "Ni–O": 2.01, "Hg–O": 2.34}, "neighbours": {"Hg": "6 O at 2.34 Å [HgO₆ octahedron, angles 85 to 92°]", "Ni": "6 O at 2.01 Å [NiO₆ octahedron, angles 75 to 95°]", "Os": "6 O at 1.86 Å [OsO₆ octahedron, angles 83 to 95°]", "O": "1 Os at 1.86 Å, 1 Ni at 2.01 Å (Os–O–Ni 101°) and 1 Hg at 2.34 Å"}, "shortest_distances_of_other_pairs_Å": {"Ni–Os": 2.98, "Hg–Ni": 3.8, "Hg–Os": 3.8}, "lowest_mixture_of_other_formulas": [{"formula": "OsO4", "space_group": "C2/c", "share_of_atoms": 0.556, "formation_energy_eV_per_atom": -1.141, "structure_is_from": "the Materials Project"}, {"formula": "HgO", "space_group": "Pnma", "share_of_atoms": 0.222, "formation_energy_eV_per_atom": -0.477, "structure_is_from": "the Materials Project"}, {"formula": "NiO", "space_group": "Fm-3m", "share_of_atoms": 0.222, "formation_energy_eV_per_atom": -1.234, "structure_is_from": "the Materials Project"}], "energy_above_that_mixture_meV_per_atom": 113}, "notes_on_the_results": {"notes": ["Through its 6 O, Hg shares corners with 6 Ni and 6 Os. Through its 6 O, Ni shares edges with 3 Os, and corners with 6 Hg. Through its 6 O, Os shares edges with 3 Ni, and corners with 6 Hg.", "The formation energy is relative to solid Hg, Ni's fitted energy, hcp Os and O₂'s fitted energy.", "Occupations of the d shells' natural orbitals, out of 1 for each spin, with U = 2.4 eV on Ni: Ni, majority 0.99 × 3, 0.97, 0.96 and minority 0.99, 0.98 × 2, 0.18 × 2.", "The electrons with a U may settle in several states, and this is the lowest that a search found in this cell.", "With spin–orbit coupling any gap is at most 0.04 eV."]}, "run_times": {"relaxation_and_ground_state": ["The learned potential PET-OMat, first guess at the structure, which DFT may not use (9 atoms): 9 s on 4 vCPUs (AMD EPYC).", "r²SCAN+U single point, 12 runs: from 7 s (9 atoms, 7×7×7 k-mesh, light settings) to 26 s (9 atoms, 8×8×8 k-mesh, spin-polarised) on 4 vCPUs (Intel Xeon), summing to 3.3 min.", "r²SCAN+U single point, 10 runs (spin-polarised): from 8 s (18 atoms, 196 k-points, light settings) to 94 s (36 atoms, 96 k-points, light settings) on 16 vCPUs, summing to 4.5 min.", "r²SCAN+U search for the lowest filling of the orbitals, 2 runs (spin-polarised, light settings): 16 s (18 atoms, 18 k-points) and 24 s (9 atoms, 3×3×3 k-mesh) on 4 vCPUs (Intel Xeon).", "r²SCAN+U relaxation, 3 runs (9 atoms): from 11 s (6×6×6 k-mesh, spin-polarised, 6 steps) to 13 s (392 k-points, 8 steps) on 16 vCPUs, summing to 36 s.", "r²SCAN+U single point with band energies, 4 runs (18 atoms, spin-polarised): from 12 s (72 k-points, bands at 15 k-points) to 87 s (600 k-points, bands at 30 k-points) on 16 vCPUs, summing to 3.4 min.", "r²SCAN+U+SOC single point with band energies (18 atoms, 72 k-points, bands at 15 k-points): 62 s on 16 vCPUs (Intel Xeon).", "Together these used 2.8 vCPU-hours."]}}